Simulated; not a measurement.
{"material": "A free film of antipolar orthorhombic (Pbca) ZrO2 with (010) faces, 6 layers of cations thick, at +3% biaxial strain, bare", "series": ["A free film of antipolar orthorhombic (Pbca) ZrO2 with (010) faces, 6 layers of cations thick, bare. What changes is the strain.", "A free film of ZrO2 with faces that come from the fluorite cube's {100}, 6 layers of cations thick, at +3% biaxial strain, bare. What changes is the phase and its face.", "A free film of a compound in the phase antipolar orthorhombic (Pbca) with (010) faces, 6 layers of cations thick, at +3% biaxial strain, bare. What changes is the compound."], "method": "Plane-wave PAW DFT in VASP 6.6.1, with static nuclei and a 600 eV cutoff, on a neutral periodic film of Zr24O48 with 14 Å of vacuum and a dipole correction. It was cut from the crystal's r²SCAN+rVV10 structure (indexed on a cell of 10.068, 5.263 and 5.085 Å at 90.0°, 90.0° and 90.0°), with a face of 5.238 × 10.370 Å at 90.0°. Energies are on a 2×1 k-mesh that is shifted off Γ. Levels are on a 2×2 one with Γ, which can miss a band's edge, and so are HSE06's energies, as differences from r²SCAN+rVV10's. One-shot HSE06 is HSE06's energy and levels on r²SCAN+rVV10's orbitals, without self-consistency. There is no vibrational energy, substrate or electrode. The learned potential PET-MAD, with an electrostatic term of ours, relaxed 1250 arrangements of a face on 4 cuts of the crystal, with the inside held, and then 66 whole films. It also relaxed 17 starts made from the forms that like films take at another thickness or strain, in a smaller cell or in a like compound. With steps from PET-MAD, r²SCAN+rVV10 relaxed 4 structures, and this is the lowest that keeps the phase. The others ended +0.17, +0.20 and -1.22 eV from it. No larger cell was searched, and no other phase unless this film or a like one fell into it. Every atom was free, with no symmetry. The other functionals' values are single points on that structure and on its crystal's. By our own marks, a film keeps its phase if at most a twentieth of its middle layers' bonds break, as few are new, and as vectors they lie within 0.35 Å of the crystal's on average. A bond that moves by over 1.2 Å counts as broken.", "known_errors": ["r²SCAN+rVV10's bare surface energies, as means over Wulff shapes, against 17 measured on oxides, nearly all by calorimetry on powders: 28% off on average (our mark is 25%), and 7 are too large in size; the changes between them are 79% off (mark 50%), and 37 of 49 go the right way. This missed our marks. The measurements disagree too: monoclinic ZrO2 has 3.45 J/m² by its heat of solution (Radha et al., 2009), and 1.93 by that of adsorbing water (Drazin and Castro, 2015).", "r²SCAN+rVV10's shifts of the outer atoms, against 18 from diffraction on TiO2, Al2O3, MgO and ZnO: 64% off on average (our mark is 40%), and 12 are too large in size; 16 of 18 have the right sign. This missed our marks.", "The crystals' ionisation energies in HSE06, one-shot or self-consistent, against 9 from photoemission on oxides and GaN: 7% off on average (our mark is 10%), and 3 are too large in size; the changes between them are 71% off (mark 50%), and 24 of 27 go the right way. This missed our marks.", "A search with twice the effort, from another seed, found a lower form, by over 0.02 J/m², in 0 of 40 bare films that keep their phase. The largest gain was 0.00 J/m², or 0% of their mean surface energy.", "The records give the forms so found, but a film with no such start may have missed as much.", "In PBEsol, Quantum ESPRESSO's energies for each area differ from VASP's by 1.1% on average, in 82 of our bare films.", "On average over the 319 of our bare ZrO2 films that had both, one-shot HSE06 differs from self-consistent HSE06 by 0.2% in the energy for each area, +0.05 eV (+0.6%) in the ionisation energy and +0.12 eV (+2.4%) in the gap."], "doubts": ["Some of these results are doubtful; see the notes after them."], "thickness_at_the_crystal's_density_nm": 1.55, "r²SCAN+rVV10_phase": "Of the 84 bonds that its middle has as cut, it has broken 2, and it has made 0 new. As vectors they lie 0.18 Å from the crystal's. The coordination there is 6.6. So it keeps its phase. It is only metastable, as another film that was found lies 1.22 eV a cell (51 meV per cation) lower in r²SCAN+rVV10, at the same lattice. Of the 84 bonds that that one's middle has as cut, it has broken 8, and it has made 4 new. As vectors they lie 0.61 Å from the crystal's. The coordination there is 6.9. So it has left its phase, as it was cut. Of the compound's crystals that we calculated, each turned and strained to fit, the nearest to its middle is antipolar orthorhombic (Pbca), with the atoms a root-mean-square 0.45 Å off, and the next is polar orthorhombic (Pca2₁), at 0.55 Å. That is no close fit.", "energies": {"about": "The film's energy over that of its crystal under the same strain, for the area of its two faces, so it's their mean.", "surface_energy_J_per_m2": {"r²SCAN+rVV10": 1.66, "r²SCAN": 1.394, "PBEsol": 1.258, "LDA": 1.502, "one-shot HSE06": 1.183, "spread_as_percent_of_the_main_value": 29}, "the_compound's_usual_phase": "monoclinic (P2₁/c)", "the_film's_energy_over_that_phase's_crystal_meV_per_cation": {"r²SCAN+rVV10": 565.0, "r²SCAN": 496.4, "PBEsol": 479.7, "LDA": 570.6, "one-shot HSE06": 469.2}, "its_own_crystal's_part_of_that_meV_per_cation": {"r²SCAN+rVV10": 96.1, "r²SCAN": 102.6, "PBEsol": 124.3, "LDA": 146.1, "one-shot HSE06": 135.0}}, "r²SCAN+rVV10_stress": {"about": "The film's stress beyond its crystal's, as the mean of its two faces. It's positive where a face would shrink, and x is along the cell's first axis.", "surface_stress_N_per_m": {"xx": -5.46, "yy": -3.67, "xy": 1.21}, "the_crystal's_own_GPa": {"xx": 12.18, "yy": 11.42, "xy": 0.0}}, "levels_eV": {"the_top's_vacuum_over_the_bottom's": {"r²SCAN+rVV10": 0.0, "r²SCAN": 0.0, "PBEsol": 0.0, "LDA": 0.0}, "about_the_edges": "Against the vacuum beside each face. The film's own edges are its last filled and first empty levels, wherever in the film they lie. The crystal's edges are those of the bulk, placed by the mean potential at the middle layers' cations, so they leave out surface states and confinement.", "the_film's_own_edges": {"r²SCAN+rVV10": {"top": {"ionisation_energy": 8.17, "electron_affinity": 4.01}, "bottom": {"ionisation_energy": 8.17, "electron_affinity": 4.02}, "gap": 4.15}, "one-shot HSE06": {"top": {"ionisation_energy": 8.92, "electron_affinity": 3.55}, "bottom": {"ionisation_energy": 8.92, "electron_affinity": 3.55}, "gap": 5.37}}, "the_crystal's_edges": {"r²SCAN+rVV10": {"top": {"ionisation_energy": 8.12, "electron_affinity": 4.08}, "bottom": {"ionisation_energy": 8.12, "electron_affinity": 4.08}, "gap": 4.04}, "one-shot HSE06": {"top": {"ionisation_energy": 8.88, "electron_affinity": 3.61}, "bottom": {"ionisation_energy": 8.88, "electron_affinity": 3.61}, "gap": 5.26}}}, "r²SCAN+rVV10_structure": {"about": "Coordinations are Hoppe's effective ones, with their weighted bond lengths. An anion's charge is Bader's, with its hydrogens'. A face's anions are those down to 1.2 Å under its outer layer of cations.", "space_group_within_0.05_A": "Pc", "its_cut_leaves_two_like_faces": true, "the_crystal": {"coordination": 6.8, "bond_A": 2.175, "bader_charge_e": 2.69, "anions": ["8 O on 3 cations at 2.14 Å, -1.33 e", "8 O on 4 cations at 2.22 Å, -1.35 e"]}, "layers_of_cations_from_the_top": {"coordination": [4.9, 6.5, 6.6, 6.6, 6.5, 4.9], "bond_A": [2.06, 2.151, 2.165, 2.165, 2.151, 2.06], "bader_charge_e": [2.6, 2.66, 2.68, 2.68, 2.66, 2.6]}, "spacings_between_them_A": [2.546, 2.668, 2.568, 2.668, 2.546], "their_changes_from_the_crystal's_percent": [-1.3, 3.4, -0.4, 3.4, -1.3], "each_face's_anions_and_any_foreign_ones_inside": {"top": ["4 O on 2 cations at 1.97 Å, -1.22 e", "2 O on 3 cations at 2.12 Å, -1.35 e", "1 O on 4 cations at 2.22 Å, -1.38 e"], "bottom": ["4 O on 2 cations at 1.97 Å, -1.22 e", "2 O on 3 cations at 2.12 Å, -1.35 e", "1 O on 4 cations at 2.22 Å, -1.38 e"]}, "cell_A": [[5.238, 0.0, 0.0], [0.0, 10.37, 0.0], [0.0, 0.0, 29.5]], "fractional_positions": {"O": "0.6757 0.1912 0.7620; 0.6721 0.4759 0.7580; 0.1071 0.9639 0.7555; 0.5689 0.7573 0.7505; 0.1933 0.2159 0.7061; 0.0726 0.7130 0.6976; 0.5933 0.9889 0.6855; 0.4730 0.4850 0.6773; 0.6807 0.2396 0.6726; 0.9570 0.4895 0.6693; 0.0838 0.9896 0.6654; 0.5511 0.7363 0.6601; 0.3533 0.2912 0.6087; 0.0982 0.7760 0.6077; 0.5219 0.0190 0.5954; 0.4846 0.5218 0.5869; 0.9879 0.5194 0.5856; 0.0012 0.0058 0.5795; 0.8684 0.2786 0.5720; 0.6085 0.7827 0.5697; 0.3836 0.2139 0.5198; 0.0978 0.7160 0.5196; 0.5096 0.9774 0.5038; 0.4856 0.4789 0.5029; 0.9856 0.4789 0.4971; 0.0096 0.9773 0.4962; 0.5978 0.7160 0.4804; 0.8836 0.2139 0.4802; 0.1085 0.7827 0.4304; 0.3683 0.2786 0.4280; 0.5010 0.0058 0.4205; 0.4878 0.5195 0.4144; 0.9845 0.5218 0.4131; 0.0217 0.0190 0.4046; 0.5981 0.7760 0.3923; 0.8532 0.2912 0.3913; 0.0510 0.7363 0.3399; 0.5838 0.9896 0.3346; 0.4569 0.4895 0.3308; 0.1807 0.2396 0.3274; 0.9729 0.4850 0.3227; 0.0932 0.9889 0.3145; 0.5725 0.7130 0.3024; 0.6933 0.2159 0.2939; 0.0687 0.7573 0.2495; 0.6069 0.9638 0.2445; 0.1722 0.4758 0.2421; 0.1756 0.1912 0.2380", "Zr": "0.5040 0.3280 0.7291; 0.9017 0.0888 0.7223; 0.3235 0.8553 0.7159; 0.7297 0.6171 0.7138; 0.3561 0.1269 0.6463; 0.2239 0.6066 0.6389; 0.7818 0.8839 0.6265; 0.7232 0.3956 0.6241; 0.2551 0.8775 0.5497; 0.2299 0.3799 0.5490; 0.7384 0.6175 0.5381; 0.7605 0.1100 0.5372; 0.2604 0.1100 0.4628; 0.2383 0.6175 0.4619; 0.7299 0.3799 0.4510; 0.7551 0.8775 0.4502; 0.2231 0.3956 0.3759; 0.2817 0.8839 0.3735; 0.7238 0.6066 0.3611; 0.8560 0.1269 0.3537; 0.2296 0.6171 0.2862; 0.8234 0.8553 0.2841; 0.4016 0.0888 0.2776; 0.0039 0.3280 0.2710"}}, "notes_on_the_results": {"doubts": ["Any faces with which it leaves its phase are passed over, so its faces needn't be those that it has at other thicknesses.", "No barrier towards the lower film was calculated, so this one may only rest on a shoulder on the way there."]}, "run_times": ["a crystal's r²SCAN+rVV10 relaxation in VASP, with steps from PET-MAD, 11 runs (12 to 24 atoms): 274 to 1,537 s each on 16 vCPUs (AMD EPYC, Intel Xeon).", "a search of the faces with the learned potential PET-MAD, 5 runs (72 atoms): 223 to 752 s each on 16 vCPUs (AMD EPYC, Intel Xeon).", "a film's r²SCAN+rVV10 relaxation in VASP, with steps from PET-MAD, 4 runs (72 atoms): 567 to 1,220 s each on 16 vCPUs (AMD EPYC, Intel Xeon).", "relaxations with the learned potential PET-MAD, 3 runs (72 atoms): 46 to 132 s each on 8 vCPUs (AMD EPYC, Intel Xeon).", "a film's single points in VASP, in r²SCAN+rVV10, r²SCAN, PBEsol and the LDA, with Bader's charges by critic2 (72 atoms): 2,141 s on 16 vCPUs (AMD EPYC).", "a film's one-shot HSE06 single point in VASP, after one in r²SCAN+rVV10 (72 atoms): 1,844 s on 32 vCPUs (AMD EPYC).", "a crystal's single points in VASP, in r²SCAN+rVV10, r²SCAN, PBEsol and the LDA, with Bader's charges by critic2, 2 runs (24 atoms): 456 to 484 s each on 8 vCPUs (AMD EPYC).", "a crystal's one-shot HSE06 single point in VASP, after one in r²SCAN+rVV10, 3 runs (24 atoms): 330 to 427 s each on 16 vCPUs (AMD EPYC).", "a crystal's single points in VASP, in r²SCAN+rVV10, r²SCAN, PBEsol and the LDA, with Bader's charges by critic2, 2 runs (12 to 24 atoms): 179 to 523 s each on 16 vCPUs (AMD EPYC).", "a crystal's one-shot HSE06 single point in VASP, after one in r²SCAN+rVV10 (12 atoms): 197 s on 8 vCPUs (AMD EPYC).", "a crystal's r²SCAN+rVV10 relaxation in VASP, with steps from PET-MAD, 2 runs (12 atoms): 330 to 446 s each on 8 vCPUs (Intel Xeon)."]}